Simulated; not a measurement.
{"formula": "ScNiRu", "space_group": "Imma", "property": "surface energy and work function", "of": {"face": "(0 1 1)", "terminations": ["Sc, with Ru at 0.51 Å beneath it as cut", "Ni2Ru, with Sc at 1.55 Å beneath it as cut"]}, "method": {"name": "r²SCAN on a slab", "program": "dft", "known_error": "In our r²SCAN tests, work functions were 0.2 eV too low on average and up to 0.7 (37 faces of 16 crystals), and five elements' mean surface energies within 21% of measurement; compounds' are untested."}, "notes": ["The slab has no spin, so any moment that Ni would take up at the face is left out.", "The surface stress is rough: in our test on one face of a metal, it went from 0.8 to 1.9 N/m with the mesh and the thickness.", "The cut breaks 27.7 Sc–Ni (2.91 to 3.02 Å), 13.9 Sc–Ru (2.90 to 3.00 Å), 9.2 Ni–Ru (2.53 Å), 4.6 Ru–Ru (2.48 Å) and 4.6 Sc–Sc (3.10 Å) bonds per nm², for the two new faces together.", "The slab's two sides differ, so its energy and stress are their means, and any pair of numbers is in the order of the terminations.", "The slab is bare and stoichiometric. A learned potential (PET-OMat) chose its cut and starting positions, from which r²SCAN relaxed it, with its middle held. A reconstruction may have been missed, and no other thickness was tried."], "structure": {"cell": {"a": 4.893, "b": 4.953, "c": 7.326}, "sites": [["Sc", "4e", 0, 0.25, 0.6268], ["Ni", "4c", 0.25, 0.25, 0.25], ["Ru", "4a", 0, 0, 0]], "relaxed_in": "r²SCAN", "starting_structure": "a calculated one, made by putting other elements into a structure from the Materials Project or the Crystallography Open Database and relaxing it with the learned potential PET-OMat", "slab": {"atoms": 24, "thickness_A": 16.4, "surface_cell": {"a": 4.89, "b": 5.05, "gamma": 61.0}}}, "values": {"mean_surface_energy_J_per_m2": 2.31, "work_function_eV": [3.72, 4.83], "mean_tensile_surface_stress_averaged_over_directions_N_per_m": 1.9, "outer_atoms_move_out_from_slab_middle_A": [{"Sc": -0.07}, {"Ni": -0.16, "Ru": -0.1}]}, "ground_state": {"method": "r²SCAN", "program": "dft", "energy_above_hull_meV_per_atom": 0, "magnetic_order": "none"}, "notes_on_the_results": {"notes": ["Another cut of this face gives 2.33 J/m², as the mean of its two sides.", "Another cut of this face gives 2.44 J/m²."]}, "run_times": {"this_property": ["The learned potential PET-OMat, first guess at the structure, which DFT may not use (6 atoms): 6 s on 4 vCPUs (Intel Xeon).", "The learned potential PET-OMat, screening and relaxations of candidate slabs, 3 runs (at most 112 atoms): from 48 s (1 face) to 2.8 min (12 faces) on 16 vCPUs (AMD EPYC), summing to 4.5 min.", "r²SCAN relaxation in a fixed cell (24 atoms, 64 k-points, cell with vacuum, 5 steps): 3.7 min on 4 vCPUs (Intel Xeon 6975P-C).", "r²SCAN relaxation in a fixed cell, 2 runs (48 atoms, cell with vacuum, 5 steps): 6 s (32 k-points) and 7 s (40 k-points) on one H100 GPU.", "r²SCAN relaxation in a fixed cell, 4 runs (cell with vacuum): from 34 s (24 atoms, 64 k-points, 4 steps) to 2.4 min (48 atoms, 40 k-points, 5 steps) on 16 vCPUs (AMD EPYC), summing to 5.1 min.", "r²SCAN single point, 5 runs: from 82 s (6 atoms, 1,936 k-points) to 6.2 min (48 atoms, 72 k-points, cell with vacuum) on 4 vCPUs, summing to 18 min.", "r²SCAN single point, 8 runs: from 19 s (6 atoms, 2,376 k-points) to 2.5 min (48 atoms, 84 k-points, cell with vacuum) on 16 vCPUs (AMD EPYC), summing to 9.4 min.", "Together these used 6.5 vCPU-hours and 13 s of an H100.", "These runs were for 7 cuts of its faces together."]}}